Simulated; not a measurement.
{"formula": "PbVOF5", "space_group": "Pbcm", "property": "lattice thermal conductivity", "of": {"temperature_K": 300}, "method": {"name": "harmonic phonons by finite displacements in r²SCAN", "program": "Our DFT code for the forces and phonopy 4.13 for the interpolation, with our own scripts for the force constants and sums", "known_error": "In our tests of r²SCAN, 11 of 136 crystals with a measured structure had an imaginary mode, and in 7 crystals whose lowest mode was at 20i to 73i cm⁻¹, VASP's lay within 9 cm⁻¹ of it."}, "notes": ["Wavevectors q are in the reciprocal axes of the conventional cell.", "The vibrations are calculated without spin–orbit coupling, which can shift them with such heavy atoms.", "The remaining notes are on the crystal's structure and ground state.", "In our tests on thirteen oxides of pentavalent V, the gap in r²SCAN was from 13% narrower than the measured one to 30% wider, and more often wider."], "caution": "Some of these results are doubtful; see the notes after them.", "structure": {"cell": {"a": 4.858, "b": 9.795, "c": 9.361}, "sites": [["Pb", "4c", 0.029, 0.25, 0], ["V", "4d", 0.4043, 0.5485, 0.25], ["O", "4d", 0.3486, 0.9459, 0.25], ["F", "4d", 0.0581, 0.6857, 0.25], ["F", "8e", 0.1915, 0.0314, 0.6106], ["F", "8e", 0.479, 0.1695, 0.1128]], "relaxed_in": "r²SCAN", "starting_structure": "a calculated one from the Materials Project"}, "values": {"conductivity_W_per_m_K": null}, "ground_state": {"method": "r²SCAN", "program": "our DFT code", "energy_above_hull_meV_per_atom": 0, "magnetic_order": "none"}, "notes_on_the_results": {"notes": ["No conductivity was calculated, since the Boltzmann equation needs every phonon to be real.", "There are imaginary modes at 1 of the 8 wavevectors that were calculated. The lowest calculated mode is 25i cm⁻¹ at q = (1/2, 0, 0). It has 44% of its kinetic energy on F, 32% on O and 15% on V. O moves furthest. So the crystal would distort at 0 K, unless zero-point motion prevents it. Heat can make such a structure stable, which harmonic phonons can't show."]}, "run_times": {"this_property": ["Our DFT code, r²SCAN single point, 119 runs: from 18 s (32 atoms, 64 k-points) to 71 s (64 atoms, 32 k-points) on 16 vCPUs (AMD EPYC), summing to 93 min.", "Our DFT code, r²SCAN DFPT permittivity and Born charges with their ground state (32 atoms, 32 k-points, further k-points of its own for the field's response): 56 s on 16 vCPUs (AMD EPYC).", "phonopy, phonon spectrum and thermal properties from given force constants (32 atoms): 8 s on 4 vCPUs (AMD EPYC).", "phonopy, phonon density of states from given force constants (32 atoms): 3 s on 4 vCPUs (AMD EPYC).", "Together these used 25 vCPU-hours."]}}